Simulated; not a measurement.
{"formula": "As2O5", "space_group": "P2_12_12_1", "property": "point defect", "of": {"defect": "interstitial Li"}, "method": {"name": "r²SCAN supercell at one k-point, searched from several starting structures in PBEsol, corrected for its size, and set against HSE06's band edges", "program": "VASP 6.6.1, with our DFT code for the band edges and the permittivity, and pydefect 0.10.1 for the correction"}, "notes": ["Charges from +1 to −1 were calculated, in a supercell of 84 atoms whose images lie 9.7 Å apart. There, at one mean-value k-point, away from Γ, VASP relaxed eight defect structures with PBEsol, and then, with r²SCAN, the best at each charge that the defect held. A relaxation stops, often at its first step in the second functional, once it is predicted to gain under 4 meV more in the first or 8 meV in the second, and that gain is counted. One that runs out of steps may have up to 50 meV left. The size correction (after Kumagai and Oba) uses a static permittivity of 7.9 to 10.5 by axis.", "Only its likeliest places were calculated, so a lower one may have been missed. Only the nearest neighbours are listed, so longer bonds may be left out. HSE06 often makes so wide a gap too narrow, by a few tenths of an eV or, in the widest, by over 2 eV, so levels may lie further from one edge or both than is given, and one just inside the true gap may be missed. The edges' error also passes into the formation energies of charged states, and of those with a shallow or localised carrier.", "The remaining notes are on the crystal's structure and ground state.", "The gap in r²SCAN is typically 20 to 30% too narrow, by our tests."], "caution": "Some of these results are doubtful; see the notes after them.", "structure": {"cell": {"a": 4.643, "b": 8.49, "c": 8.692}, "sites": [["As", "4a", 0.1156, 0.0326, 0.284], ["As", "4a", 0.1221, 0.6528, 0.902], ["O", "4a", 0.0492, 0.0049, 0.4748], ["O", "4a", 0.0965, 0.3161, 0.5408], ["O", "4a", 0.1392, 0.1088, 0.7538], ["O", "4a", 0.1755, 0.52, 0.3306], ["O", "4a", 0.2109, 0.2233, 0.2525]], "relaxed_in": "r²SCAN", "starting_structure": "a measured one from the Crystallography Open Database"}, "values": {"host_band_gap_eV": 3.77, "stable_charges": [1, 0], "further_charges_may_be_stable": true, "transition_levels": [{"charges": "+1/0", "above_valence_band_eV": null, "below_conduction_band_eV": null}], "formation_energy_with_fermi_level_at_valence_band_top_eV": {"+1": -2.24, "0": null}, "formation_energy_with_fermi_level_in_mid_gap_eV": -0.36, "growth_for_these_energies": {"chemical_potentials_from_elements_at_0_K_eV": {"Li": -3.83}, "in_equilibrium_with": ["solid AsO₂ from the Materials Project", "solid LiAsO₃ from the Materials Project"]}, "unpaired_electrons": {"+1": 0, "0": 1}}, "ground_state": {"method": "r²SCAN", "program": "our DFT code", "energy_above_hull_meV_per_atom": 0, "magnetic_order": "none"}, "notes_on_the_results": {"notes": ["Aligned by the mean electrostatic potential, HSE06's valence-band top lies 0.91 eV below r²SCAN's, and its conduction-band bottom 0.38 eV above r²SCAN's, whose gap is 2.48 eV with the supercell's settings. Unless it is said below, a deep level stays put while those edges move, so its depth changes by that edge's shift.", "It isn't known whether the defect can turn negative.", "At a charge of +1, it has 4 O at 2.05 to 2.11 Å. At a charge of 0 the defect has the localised electron. 25% of its orbital is on one As, with 35% in all on five O nearby. The As's 6 bonds to O, of 1.78 to 1.90 Å, lengthen by between 0.04 and 0.17 Å.", "By these energies the crystal can't form from O₂ at 1000 K and 1 bar (−1.10 eV for O), so the growth that needs the least of that gas is taken, whether or not it is the best. From its element at 0 K, whatever else that would form, it costs 3.83 eV less.", "The following capture's numbers are only for information, and aren't settled, since the energy of one of its two charges isn't. At a charge of 0 the defect can capture a hole from the valence-band top, which frees 3.54 eV. The atoms then move, by 1.9 amu^½ Å in mass-weighted distance, and give 0.90 eV to phonons, so the emission peaks at 2.64 eV. Of that relaxation, 0.29 eV is the correction for the cell's size, mostly for the ions' polarisation beyond it. The motion and its forces are only those within the cell. By the forces that set off that motion, the phonons' mean energy is 84 meV, and so the Huang–Rhys factor is 11. That makes the band 0.65 eV wide at half its height in the cold, and 0.67 eV at 300 K. The two states' parabolas cross 1.9 eV up, which is the classical barrier to capture without light. Any error in HSE06's gap passes into these energies.", "At a charge of 0 the electron is loosely trapped. In our tests such ones came out up to 1.1 eV deeper than in HSE06, so that charge's energy and levels aren't settled.", "These numbers aren't settled, and are only for information. With the Fermi level at the valence-band top, the formation energy came out at 1.30 eV at a charge of 0. A localised carrier's energy is from an orbital of the distorted cell without it, and moves with its band edge from r²SCAN to HSE06. Counted from the valence-band top, the runs put the level (+1/0) at 3.54 eV.", "With the Fermi level less than 2.24 eV above the valence-band top its energy is below zero, so it would form until it had pushed the Fermi level back."], "on_the_method": {"known_error": "This sort of defect wasn't checked systematically, but donors' levels deeper than 0.1 eV were 0.4 eV from measured ones on average, and anion vacancies' 0.6 eV; formation energies were 0.5 eV off for Schottky and Frenkel pairs, nearly all in halides, and a like calculation of neutral oxygen vacancies was 0.8 eV off."}}, "run_times": {"this_property": ["Our DFT code, r²SCAN single point (28 atoms, 45 k-points): 20 s on 4 vCPUs (Intel Xeon).", "Our DFT code, HSE06 single point (28 atoms, 45 k-points): 86 s on 16 vCPUs (AMD EPYC).", "Our DFT code, r²SCAN single point with band energies (28 atoms, 72 k-points, bands at 4 k-points): 37 s on 4 vCPUs (Intel Xeon).", "Our DFT code, r²SCAN DFPT Γ-point phonons, permittivity and Born charges with their ground state (28 atoms, 54 k-points, further k-points of its own for the field's response): 2.8 min on 16 vCPUs (AMD EPYC).", "pydefect, finite-size charge corrections, 15 runs: 2 to 3 s each on 4 vCPUs (AMD EPYC), summing to 35 s.", "Its runs, timed or not, include those on the perfect crystal, and any on an element, but not those behind its hull of competing phases."]}}